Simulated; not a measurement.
{"formula": "Ba2AuInTe5", "space_group": "Cmc2_1", "property": "Mössbauer parameters", "of": {"nucleus": "197Au"}, "method": {"name": "r²SCAN+rVV10", "program": "dft", "known_error": "Those of linear gold(I) were 11 to 38% too small, and those of square-planar gold(III) up to 1.9 mm/s off, most of all where the measured one is near zero."}, "notes": ["Spin–orbit coupling is left out, which can move the gradients at and beside Au, In and Te. In our tests it moved some heavy elements' by next to nothing, and Bi's in Bi₂Se₃ by over half."], "caution": "The crystal's structure or ground state is in some doubt; see the notes after the results.", "structure": {"cell": {"a": 4.464, "b": 22.436, "c": 12.755}, "sites": [["Ba", "4a", 0, 0.0548, 0], ["Ba", "4a", 0, 0.1706, 0.3538], ["Au", "4a", 0, 0.1966, 0.7987], ["In", "4a", 0, 0.4119, 0.1466], ["Te", "4a", 0, 0.0301, 0.7331], ["Te", "4a", 0, 0.2876, 0.1639], ["Te", "4a", 0, 0.3213, 0.4403], ["Te", "4a", 0, 0.3696, 0.6578], ["Te", "4a", 0, 0.4384, 0.9336]], "relaxed_in": "r²SCAN+rVV10", "starting_structure": "a calculated one from the Alexandria database"}, "values": {"sites": {"Au": {"isomer_shift_mm_per_s": null, "quadrupole_splitting_mm_per_s": 3.38, "Vzz_1e21_V_per_m2": 31.7, "asymmetry": 0.14, "Vzz_axis": "at 89° to its shortest bond (to Te)"}}}, "ground_state": {"method": "r²SCAN+rVV10", "program": "dft", "energy_above_hull_meV_per_atom": 108, "magnetic_order": "none"}, "notes_on_the_results": {"notes": ["The parameters are for atoms at rest. Velocities are for the γ ray of 77.3 keV. The splitting has the sign of eQVzz, for the ground level's tabulated quadrupole moment Q of +547 mb (Stone, IAEA, INDC(NDS)-0833, 2021).", "At Au the isomer shift comes out as +0.52 mm/s.", "By Löwdin's projections in the DFT code, Au's d orbitals hold 9.73 electrons, and dxy + dx²−y² − (dxz + dyz)/2 − dz² is −0.09, with z along the axis of Vzz. These counts move charge from anions to cations, so they compare only between sites with like neighbours, and to about 0.03 electron. A positive imbalance makes Vzz more positive, but uneven p orbitals, which aren't counted, often outweigh it.", "The isomer shift is against a source in Pt, from the density at the nucleus by a straight line that is fitted to the measured shifts of 12 sites. It misses those by nearly a fifth of their range, so the shift isn't given as a value.", "The remaining notes are on the crystal's structure and ground state.", "The ground state's bands, in r²SCAN+rVV10, touch or overlap only slightly, and that functional can close a real gap."]}, "run_times": {"this_property": ["r²SCAN+rVV10 single point with electric field gradients (18 atoms, 375 k-points): 87 s on 16 vCPUs (Intel Xeon).", "r²SCAN+rVV10 single point with electric field gradients on a coarser k-mesh as a check (18 atoms, 160 k-points): 5.3 min on 4 vCPUs (Intel Xeon).", "r²SCAN+rVV10 single point (18 atoms, 160 k-points): 59 s on 16 vCPUs (AMD EPYC).", "Together these used 60 vCPU-minutes."]}}